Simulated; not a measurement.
{"formula": "Bi2Te3", "space_group": "C2/m", "property": "point defect", "of": {"defect": "Bi on Te's site", "site": ["Te", "4i", 0.4288, 0, 0.1387]}, "method": {"name": "r²SCAN+rVV10 supercell at one k-point, searched from several starting structures in PBEsol, corrected for its size, and set against HSE06's band edges", "program": "VASP 6.6.1, with our DFT code for the band edges and the permittivity, and pydefect 0.10.1 for the correction", "known_error": "This sort of defect wasn't checked systematically, but donors' levels deeper than 0.1 eV were 0.4 eV from measured ones on average, and anion vacancies' 0.6 eV; formation energies were 0.5 eV off for Schottky and Frenkel pairs, nearly all in halides, and a like calculation of neutral oxygen vacancies was 0.8 eV off."}, "notes": ["Only the nearest neighbours are listed, so longer bonds may be left out.", "The remaining notes are on the crystal's structure and ground state.", "Without spin–orbit coupling, the gap in r²SCAN+rVV10 of a compound of Pb, Bi or Po can be far wider than the real one, as it is in PbTe and Bi₂Te₃.", "With spin–orbit coupling a gap in r²SCAN+rVV10 is usually too narrow, so it needn't be nearer the real one than the gap without."], "caution": "Some of these results are doubtful; see the notes after them.", "structure": {"cell": {"a": 15.743, "b": 4.322, "c": 10.221, "beta": 94.42}, "sites": [["Bi", "4i", 0.0225, 0, 0.2891], ["Bi", "4i", 0.2319, 0, 0.6937], ["Te", "4i", 0.1737, 0, 0.1364], ["Te", "4i", 0.3641, 0, 0.5049], ["Te", "4i", 0.4288, 0, 0.1387]], "relaxed_in": "r²SCAN+rVV10", "starting_structure": "a calculated one from the Materials Cloud three-dimensional crystals database, as copied in the data set Massive Atomic Diversity"}, "values": {"host_band_gap_eV": 0.54, "stable_charges": [1, 0], "transition_levels": [{"charges": "+1/0", "above_valence_band_eV": 0.54, "below_conduction_band_eV": 0.0, "kind": "shallow donor"}], "formation_energy_with_fermi_level_at_valence_band_top_eV": {"+1": 0.46, "0": 0.99}, "formation_energy_with_fermi_level_in_mid_gap_eV": 0.73, "growth_for_these_energies": {"favours_the_defect": "most", "chemical_potentials_from_elements_at_0_K_eV": {"Bi": -0.49, "Te": -0.02}, "in_equilibrium_with": ["the phases into which the crystal would decompose, in its place", "solid Bi₈Te₉ from the Materials Project"]}}, "ground_state": {"method": "r²SCAN+rVV10", "program": "our DFT code", "energy_above_hull_meV_per_atom": 66, "magnetic_order": "none"}, "notes_on_the_results": {"notes": ["Charges from +1 to −1 were calculated, in a supercell of 50 atoms whose images lie 10.2 Å apart. There, at one mean-value k-point, away from Γ, VASP relaxed nine defect structures with PBEsol, and then, with r²SCAN+rVV10, the best at each charge that the defect held. A relaxation stops, often at its first step in the second functional, once it is predicted to gain under 4 meV more in the first or 8 meV in the second, and that gain is counted. One that runs out of steps may have up to 50 meV left. The size correction (after Kumagai and Oba) uses a static permittivity of 20 to 104 by axis, from our DFT code's perturbation theory with r²SCAN. That functional gives this crystal a direct gap of only 0.52 eV, so the permittivity is a rough one, from a coarse k-mesh that avoids the points of high symmetry. Of three sites it is on the one that is lowest at a charge of −1, by 0.16 and 0.52 eV in PBEsol. Its other charges were started only there, and on another site its levels may differ.", "Aligned by the mean electrostatic potential, HSE06's valence-band top lies 0.17 eV below r²SCAN+rVV10's, and its conduction-band bottom 0.04 eV above r²SCAN+rVV10's, whose gap is 0.33 eV with the supercell's settings. Spin–orbit coupling is left out, and may narrow that gap by up to about 1 eV. Unless it is said below, a deep level stays put while those edges move, so its depth changes by that edge's shift.", "The level (+1/0) is shallow: no deeper state of its electron was found by a search that began in PBEsol, and a hydrogen-like model with a calculated band mass of 0.15 free-electron masses binds it by under 0.01 eV.", "At a charge of +1, it has 1 Te at 2.92 Å and 2 Bi at 3.10 Å, where Te had 2 Bi at 2.98 Å, and lies 0.5 Å off the site.", "These energies put the crystal 5 meV per atom above its competing phases of other formulas, which is within the functional's error, so it is taken as level with them, which narrows the chemical potentials' range or fixes them.", "With the Fermi level at the valence-band top, the formation energy is 1.55 eV at a charge of −1. By these runs that charge is never stable, and in a larger cell the defect may not keep it.", "The remaining notes are on the crystal's structure and ground state.", "The crystal lies 66 meV per atom above another structure of this formula, a measured one (COD 9012064) in space group R-3m."]}, "run_times": {"this_property": ["Our DFT code, r²SCAN single point, 2 runs (10 atoms): 9 s (36 k-points) and 16 s (120 k-points) on 4 vCPUs (AMD EPYC).", "Our DFT code, r²SCAN single point with band energies, 3 runs (10 atoms, 81 k-points): from 9 s (bands at 47 k-points) to 14 s (bands at 132 k-points) on 16 vCPUs, summing to 35 s.", "Our DFT code, r²SCAN single point with band energies, 2 runs (10 atoms): 14 s (60 k-points, bands at 4 k-points) and 16 s (81 k-points, bands at 20 k-points) on 4 vCPUs (AMD EPYC).", "Our DFT code, HSE06 single point with band energies (10 atoms, 60 k-points, bands at 8 k-points): 5.0 min on 16 vCPUs (Intel Xeon).", "Our DFT code, r²SCAN DFPT permittivity and Born charges with their ground state (10 atoms, 30 k-points): 2.4 min on 16 vCPUs (AMD EPYC).", "Our DFT code, r²SCAN DFPT Γ-point phonons with their ground state (10 atoms, 30 k-points): 7.5 min on 16 vCPUs (AMD EPYC).", "pydefect, finite-size charge corrections, 8 runs: 2 to 3 s each on 4 vCPUs (AMD EPYC), summing to 21 s.", "Its runs, timed or not, include those on the perfect crystal, and any on an element, but not those behind its hull of competing phases."]}}